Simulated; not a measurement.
{"formula": "Au5Ga2Bi2", "space_group": "P-1", "property": "Mössbauer parameters", "of": {"nucleus": "197Au"}, "method": {"name": "r²SCAN", "program": "dft", "known_error": "Those of linear gold(I) were 11 to 38% too small, and those of square-planar gold(III) up to 1.9 mm/s off, most of all where the measured one is near zero."}, "notes": ["Spin–orbit coupling is left out, which can move the gradients at and beside Au and Bi. In our tests it moved some heavy elements' by next to nothing, and Bi's in Bi₂Se₃ by over half.", "Where the asymmetry is near 1, the signs and Vzz's axis say little.", "The line was fitted to shifts from −1.47 to +2.45 mm/s, so one outside that range may be further off."], "caution": "The crystal's structure or ground state is in some doubt; see the notes after the results.", "values": {"sites": {"Au1": {"isomer_shift_mm_per_s": null, "quadrupole_splitting_mm_per_s": 1.14, "Vzz_1e21_V_per_m2": 9.55, "asymmetry": 0.88, "Vzz_axis": "at 87° to its shortest bond (to Ga)"}, "Au2": {"isomer_shift_mm_per_s": null, "quadrupole_splitting_mm_per_s": 2.36, "Vzz_1e21_V_per_m2": 22.0, "asymmetry": 0.25, "Vzz_axis": "at 87° to its shortest bond (to Ga)"}, "Au3": {"isomer_shift_mm_per_s": null, "quadrupole_splitting_mm_per_s": -0.69, "Vzz_1e21_V_per_m2": -5.71, "asymmetry": 0.95, "Vzz_axis": "at 40° to its shortest bond (to Ga)"}}}, "structure": {"cell": {"a": 4.585, "b": 7.149, "c": 7.419, "alpha": 65.93, "beta": 75.51, "gamma": 72.56}, "sites": [["Au", "1a", 0, 0, 0], ["Au", "2i", 0.192, 0.0481, 0.5909], ["Au", "2i", 0.3881, 0.2924, 0.9312], ["Ga", "2i", 0.3661, 0.9595, 0.2601], ["Bi", "2i", 0.1549, 0.4645, 0.245]], "relaxed_in": "r²SCAN", "starting_structure": "a calculated one from the Alexandria database"}, "ground_state": {"method": "r²SCAN", "program": "dft", "energy_above_hull_meV_per_atom": 80, "magnetic_order": "none"}, "notes_on_the_results": {"notes": ["The parameters are for atoms at rest. Velocities are for the γ ray of 77.3 keV. The splitting has the sign of eQVzz, for the ground level's tabulated quadrupole moment Q of +547 mb (Stone, IAEA, INDC(NDS)-0833, 2021). A site's number counts its element's sites in the structure's order.", "At Au1 the isomer shift comes out as +0.10 mm/s.", "At Au2 the isomer shift comes out as +2.90 mm/s.", "At Au3 the isomer shift comes out as +3.49 mm/s.", "By Löwdin's projections in the DFT code, Au1's d orbitals hold 9.68 electrons, and dxy + dx²−y² − (dxz + dyz)/2 − dz² is −0.05, with z along the axis of Vzz; Au2's d orbitals hold 9.65 electrons, and dxy + dx²−y² − (dxz + dyz)/2 − dz² is −0.12, with z along the axis of Vzz; Au3's d orbitals hold 9.61 electrons, and dxy + dx²−y² − (dxz + dyz)/2 − dz² is +0.02, with z along the axis of Vzz. These counts move charge from anions to cations, so they compare only between sites with like neighbours, and to about 0.03 electron. A positive imbalance makes Vzz more positive, but uneven p orbitals, which aren't counted, often outweigh it.", "The isomer shift is against a source in Pt, from the density at the nucleus by a straight line that is fitted to the measured shifts of 12 sites. It misses those by nearly a fifth of their range, so the shift isn't given as a value.", "The remaining notes are on the crystal's structure and ground state.", "Started from a learned potential's guess instead, DFT relaxes the crystal into another form, with space group P-1 and 22.47 Å³ per atom, which is 24 meV per atom lower, and which the energy above the hull doesn't count."]}, "run_times": {"this_property": ["r²SCAN single point with electric field gradients (9 atoms, 2,106 k-points): 4.2 min on 16 vCPUs (Intel Xeon).", "r²SCAN single point with electric field gradients on a coarser k-mesh as a check (9 atoms, 864 k-points): 58 s on 16 vCPUs (Intel Xeon).", "r²SCAN single point (9 atoms, 504 k-points): 34 s on 16 vCPUs (AMD EPYC).", "Together these used 92 vCPU-minutes."]}}